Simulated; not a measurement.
{"material": "PdAs₂ on CdS(10-10)", "family": "metallic compounds on III–V and II–VI semiconductors", "design": {"semiconductor": "CdS", "face": "(10-10)", "contact": "PdAs2"}, "name": "PdAs₂ on CdS(10-10)", "semiconductor": "CdS", "semiconductor_face": "(10-10)", "contact": "PdAs2", "contact_structure": "relaxed from COD 9012346", "contact_space_group": "Pa-3", "spin": "none, so any magnetic order is left out", "terminating_element": null, "segregated_element": null, "method": "Periodic cells of alternating semiconductor and contact, each with two interfaces and its own orientation of the contact, which takes the strain. The learned potential PET-MAD chose each cell's endings and arrangement. Our DFT code then relaxed all but the semiconductor's middle in r²SCAN (PAW, 480 eV). A barrier joins r²SCAN's Fermi level to the bulk's HSE06 band edges through the electrostatic potential in that middle, with spin–orbit coupling in the valence edge. It and the interface energy are means of the cell's two interfaces. The interface energy is against the bulk semiconductor and the strained contact, whose strain energy is the learned potential's, at the chemical potentials given, which are in the middle of any range that is left free, and against the pure element for any added atoms. That with no reservoir has each cell at the potentials that favour it least, of those that the two crystals allow. A relaxation has settled once its forces are under 0.12 eV/Å and the next step promises under 0.03 eV, or once they are under 0.35 eV/Å and two steps have gained under 0.03 eV.", "check_against_measurements": {"summary": "This method failed its comparison with measurements on such contacts. Against 47 published barriers of cleanly laid contacts on III–V crystals, nearly all pure metals and two on an antimony-covered face, it was 0.30 eV off (root mean square), and 0.19 eV too low on average. The difference between two contacts on one crystal was 0.22 eV off, which is worse than the 0.17 eV of predicting none, though the difference between two semiconductors under one metal did beat that. These compounds, the ordered alloys and interface energies are unchecked. So these values are this method's, and aren't known to be a real contact's.", "properties": {}}, "notes": ["with one cell, the barrier is that of the arrangement found, and another search could give a different one", "arsenic's chemical potential is against its layers as r²SCAN relaxed them, which lie much further apart than in grey arsenic", "every interface is clean and at 0 K; the search lets the outer 3 to 4 Å of each crystal mix, which for a reactive metal can take up most or all of the contact, as that may be only 11 Å thick", "the search is short and can miss the lowest arrangement, and the barriers have no image lowering or band bending", "the k-mesh is shifted to leave out the zone's centre, so states at a band's very edge aren't sampled; a negative barrier means that the Fermi level lies in the band, and its size is rough", "VASP supplied the band edges' small steps from the k-mesh to the true extrema, and the spin–orbit shift", "the comparison with measurements above has no II–VI crystal; in a separate one, electron barriers on ZnS, ZnTe and CdTe were nearly 0.4 eV too low"], "caution": "Some of these results are doubtful; see the notes after them.", "electron_barrier_eV": 0.27, "hole_barrier_eV": 1.89, "hse06_band_gap_eV": 2.16, "interface_energy_J_per_m2": 2.4, "interface_energy_with_no_reservoir_J_per_m2": 2.68, "values_are": "means over the cells", "cells_without_a_result": 0, "barrier_standard_error_eV": 0.14, "barrier_standard_error_is": "from the 0.14 eV by which such a contact's cells usually scatter", "chemical_potentials_against_the_elements_eV": {"Cd": -0.81, "S": -0.81, "Pd": -0.52, "As": -0.26}, "cells": [{"contact_face": "(100)", "contact_strains_percent": [6.0, -2.2], "area_angstrom2": 113.1, "formula": "As70Cd56Pd29S57", "electron_barrier_eV": 0.27, "hole_barrier_eV": 1.89, "interface_energy_J_per_m2": 2.4, "rough_electron_barriers_at_the_semiconductors_upper_and_lower_faces_from_the_field_in_its_middle_eV": [0.37, 0.18], "k_mesh": [4, 2, 1], "largest_force_eV_per_angstrom": 0.074, "relaxation_settled": true, "thickest_mixed_layer_angstrom": 0.8, "contact_atoms": 99, "contact_atoms_over_3.6_angstrom_from_the_semiconductors": 80, "structure_from_the_learned_potential": {"lattice_angstrom": [[-8.341, 0.0, 0.0], [-4.17, -13.555, 0.0], [-0.351, -4.852, 44.051]], "species": ["As", "As", "As", "As", "As", "As", "As", "Pd", "As", "As", "Pd", "Pd", "As", "As", "As", "As", "Pd", "As", "S", "Pd", "Pd", "As", "As", "As", "Cd", "Cd", "Cd", "Cd", "S", "S", "S", "S", "S", "Cd", "S", "S", "S", "Cd", "Cd", "Cd", "Cd", "S", "Cd", "Cd", "S", "S", "Cd", "S", "Cd", "S", "Cd", "S", "Cd", "S", "Cd", "S", "Cd", "S", "Cd", "S", "Cd", "S", "Cd", "S", "Cd", "S", "Cd", "S", "Cd", "S", "Cd", "S", "Cd", "S", "Cd", "S", "Cd", "S", "Cd", "S", "Cd", "S", "Cd", "S", "Cd", "S", "Cd", "S", "Cd", "S", "Cd", "S", "Cd", "S", "Cd", "S", "Cd", "S", "Cd", "S", "Cd", "S", "Cd", "S", "Cd", "S", "Cd", "S", "Cd", "S", "Cd", "S", "Cd", "Cd", "S", "S", "S", "Cd", "Cd", "S", "S", "S", "Cd", "Cd", "Cd", "S", "S", "Cd", "Cd", "Cd", "Cd", "S", "Cd", "S", "S", "S", "As", "As", "As", "As", "As", "Pd", "As", "As", "Pd", "As", "As", "As", "Pd", "As", "Pd", "Pd", "As", "As", "As", "As", "As", "As", "As", "Pd", "Pd", "Pd", "Pd", "Pd", "Pd", "As", "As", "As", "As", "As", "As", "As", "As", "As", "As", "As", "As", "As", "As", "As", "As", "As", "Pd", "Pd", "Pd", "Pd", "Pd", "Pd", "As", "As", "As", "As", "As", "As", "As", "As", "As", "As", "As", "As", "Pd", "Pd", "Pd", "Pd", "Pd", "Pd", "As", "As", "As", "As", "As", "As"], "cartesian_positions_angstrom": [[-1.659, -5.234, -19.567], [-10.019, -2.239, -18.186], [-5.78, -9.161, -17.145], [-8.771, -11.425, -16.897], [-9.159, -14.095, -16.99], [-4.574, -6.34, -16.836], [-9.629, -13.279, -13.868], [-8.747, -9.553, -15.292], [-2.982, -2.751, -14.703], [-7.98, -2.362, -14.943], [-6.466, -11.18, -15.77], [-5.507, -2.007, -14.908], [-2.804, -9.134, -15.136], [-3.568, -12.294, -15.082], [-3.637, -6.819, -14.592], [-6.035, -8.521, -14.473], [-2.935, -0.246, -14.384], [-7.944, -11.479, -13.771], [-0.543, -0.404, -13.984], [-2.477, -4.873, -13.542], [-4.541, -10.382, -13.898], [-8.515, -4.016, -13.219], [-8.133, -8.186, -13.288], [-4.754, -3.691, -13.149], [-8.223, -13.479, -11.545], [-4.122, -6.815, -11.756], [-8.303, -6.338, -11.4], [0.095, -0.078, -11.438], [-4.159, -9.402, -11.628], [-8.289, -9.216, -11.221], [-8.423, -2.714, -11.262], [-4.267, -2.506, -11.206], [-10.382, -12.749, -10.249], [-10.502, -10.185, -10.313], [-6.168, -12.759, -10.266], [-6.097, -5.961, -10.276], [-2.16, -6.0, -10.248], [-6.126, -10.182, -10.266], [-2.221, -3.497, -10.054], [-6.302, -3.457, -9.991], [-10.429, -13.509, -7.81], [-10.422, -9.397, -7.875], [-6.251, -13.534, -7.817], [-6.227, -6.844, -7.852], [-6.236, -9.383, -7.848], [-2.112, -2.546, -7.748], [-10.424, -6.857, -7.81], [-6.295, -2.523, -7.692], [-4.157, -10.162, -6.602], [-4.176, -12.721, -6.619], [-8.334, -10.156, -6.615], [-8.332, -12.715, -6.63], [-8.382, -3.443, -6.565], [-8.323, -5.993, -6.671], [-4.192, -3.427, -6.571], [-4.161, -5.973, -6.642], [-8.341, -6.774, -4.214], [-8.341, -9.329, -4.214], [-4.17, -6.774, -4.214], [-4.17, -9.329, -4.214], [-8.341, -13.552, -4.214], [-4.17, -2.551, -4.214], [-4.17, -13.552, -4.214], [-8.341, -2.551, -4.214], [-10.426, -10.163, -3.01], [-10.426, -12.718, -3.01], [-6.256, -10.163, -3.01], [-6.256, -12.718, -3.01], [-6.256, -3.386, -3.01], [-6.256, -5.94, -3.01], [-2.085, -3.386, -3.01], [-2.085, -5.94, -3.01], [-6.256, -6.774, -0.602], [-6.256, -9.329, -0.602], [-2.085, -6.774, -0.602], [-10.426, -9.329, -0.602], [-6.256, -13.552, -0.602], [-2.085, -2.551, -0.602], [-10.426, -13.552, -0.602], [-6.256, -2.551, -0.602], [-8.341, -10.163, 0.602], [-8.341, -12.718, 0.602], [-4.17, -10.163, 0.602], [-4.17, -12.718, 0.602], [-4.17, -3.386, 0.602], [-4.17, -5.94, 0.602], [-8.341, -3.386, 0.602], [-8.341, -5.94, 0.602], [-4.17, -6.774, 3.01], [-4.17, -9.329, 3.01], [-8.341, -6.774, 3.01], [-8.341, -9.329, 3.01], [-4.17, -13.552, 3.01], [-8.341, -2.551, 3.01], [-8.341, -13.552, 3.01], [-4.17, -2.551, 3.01], [-6.256, -10.163, 4.214], [-6.256, -12.718, 4.214], [-10.426, -10.163, 4.214], [-10.426, -12.718, 4.214], [-2.085, -3.386, 4.214], [-2.085, -5.94, 4.214], [-6.256, -3.386, 4.214], [-6.256, -5.94, 4.214], [-2.082, -6.761, 6.61], [-10.417, -9.313, 6.62], [-6.222, -6.792, 6.601], [-6.289, -9.342, 6.646], [-10.413, -13.534, 6.612], [-6.221, -2.534, 6.598], [-6.238, -13.507, 6.625], [-2.075, -2.515, 6.594], [-8.319, -3.424, 7.683], [-4.165, -10.11, 7.798], [-4.142, -12.668, 7.816], [-8.335, -12.688, 7.827], [-4.162, -5.948, 7.847], [-4.14, -3.398, 7.758], [-8.373, -10.126, 7.886], [-8.307, -5.97, 7.809], [-8.328, -2.512, 10.045], [-4.18, -9.255, 10.213], [-0.038, 0.035, 10.198], [-4.048, -0.036, 10.185], [-3.984, -6.652, 10.289], [-4.097, -2.583, 10.173], [-8.436, -9.347, 10.358], [-8.41, -6.72, 10.223], [-6.26, -10.327, 11.215], [-6.26, -3.122, 11.351], [-1.993, -3.382, 11.33], [-6.239, -12.814, 11.483], [-10.532, -10.247, 11.515], [-10.356, -12.97, 11.537], [-6.241, -5.681, 11.312], [-1.985, -5.866, 11.557], [-6.455, -1.133, 13.168], [-1.465, -1.652, 13.512], [-5.64, -10.119, 13.915], [-3.97, -6.478, 14.083], [-3.208, -10.02, 13.994], [-12.348, -13.609, 14.468], [-6.365, -6.531, 13.562], [-5.821, -12.207, 15.2], [-4.588, -8.483, 15.406], [-3.322, -0.509, 14.858], [-10.67, -11.919, 15.342], [-9.559, -3.494, 15.119], [-5.68, -0.812, 15.456], [-3.625, -4.189, 15.008], [-3.776, -6.144, 16.636], [-8.882, -2.493, 17.271], [-5.928, -8.958, 17.386], [-9.694, -6.611, 17.511], [-6.647, -2.953, 16.342], [-5.9, -11.556, 17.546], [-11.236, -11.16, 17.609], [-7.637, -4.981, 15.136], [-2.735, -1.426, 17.079], [-3.392, -8.645, 17.872], [-6.658, -3.229, 18.978], [-7.057, -13.229, 18.938], [-7.216, -7.333, 19.155], [-4.351, -3.476, 17.316], [-12.572, -13.002, 18.644], [-5.124, -1.15, 18.066], [-9.035, -11.769, 18.899], [-4.174, -5.81, 20.049], [-2.36, -4.6, 18.607], [-5.635, -5.477, 18.24], [-1.184, -1.519, 20.027], [-8.266, -9.656, 19.851], [-5.01, -8.359, 19.738], [-0.425, -3.974, 20.051], [-6.52, 0.557, 20.273], [-10.022, -8.046, 19.484], [-2.979, -11.058, 21.653], [-7.131, -6.379, 21.553], [-3.086, -1.948, 21.637], [-1.743, -7.377, 21.904], [-6.109, -2.929, 21.475], [-6.216, -12.126, 21.291], [-9.253, -9.762, 22.245], [-5.01, -5.135, 22.304], [-1.002, -0.706, 22.415], [-9.1, -5.125, 22.466], [-5.215, -0.594, 22.206], [-5.122, -9.839, 21.839], [-4.119, -7.51, 22.523], [-8.072, -2.865, 23.016], [-8.199, -11.97, 22.733], [-2.871, -3.957, 23.138], [-7.313, 0.53, 23.149], [-7.094, -8.58, 22.822], [-7.858, -6.081, 25.194], [-4.839, -1.273, 24.584], [-5.386, -10.583, 24.306], [-12.068, -8.355, 24.751], [-5.9, -4.77, 24.607], [-2.361, -0.581, 24.48], [-4.271, -7.861, 27.073], [-6.911, -2.636, 25.335], [-7.381, -11.791, 25.154], [-6.66, -8.489, 25.3], [-2.858, -2.956, 25.501], [-11.527, -11.995, 25.432], [-2.86, -5.032, 26.936], [0.46, -0.606, 26.494], [-8.579, -9.812, 26.194], [-6.3, -9.094, 27.743], [-0.422, -3.902, 26.393], [-5.112, 0.586, 26.292]]}, "structure_relaxed_in_r2scan": {"lattice_angstrom": [[-8.341, 0.0, 0.0], [-4.17, -13.555, 0.0], [0.124, -4.826, 43.996]], "species": ["As", "As", "As", "As", "As", "As", "As", "Pd", "As", "As", "Pd", "Pd", "As", "As", "As", "As", "Pd", "As", "S", "Pd", "Pd", "As", "As", "As", "Cd", "Cd", "Cd", "Cd", "S", "S", "S", "S", "S", "Cd", "S", "S", "S", "Cd", "Cd", "Cd", "Cd", "S", "Cd", "Cd", "S", "S", "Cd", "S", "Cd", "S", "Cd", "S", "Cd", "S", "Cd", "S", "Cd", "S", "Cd", "S", "Cd", "S", "Cd", "S", "Cd", "S", "Cd", "S", "Cd", "S", "Cd", "S", "Cd", "S", "Cd", "S", "Cd", "S", "Cd", "S", "Cd", "S", "Cd", "S", "Cd", "S", "Cd", "S", "Cd", "S", "Cd", "S", "Cd", "S", "Cd", "S", "Cd", "S", "Cd", "S", "Cd", "S", "Cd", "S", "Cd", "S", "Cd", "S", "Cd", "S", "Cd", "S", "Cd", "Cd", "S", "S", "S", "Cd", "Cd", "S", "S", "S", "Cd", "Cd", "Cd", "S", "S", "Cd", "Cd", "Cd", "Cd", "S", "Cd", "S", "S", "S", "As", "As", "As", "As", "As", "Pd", "As", "As", "Pd", "As", "As", "As", "Pd", "As", "Pd", "Pd", "As", "As", "As", "As", "As", "As", "As", "Pd", "Pd", "Pd", "Pd", "Pd", "Pd", "As", "As", "As", "As", "As", "As", "As", "As", "As", "As", "As", "As", "As", "As", "As", "As", "As", "Pd", "Pd", "Pd", "Pd", "Pd", "Pd", "As", "As", "As", "As", "As", "As", "As", "As", "As", "As", "As", "As", "Pd", "Pd", "Pd", "Pd", "Pd", "Pd", "As", "As", "As", "As", "As", "As"], "cartesian_positions_angstrom": [[-2.035, -5.1, -19.345], [-9.889, -1.907, -18.884], [-6.135, -9.33, -16.978], [-9.212, -11.57, -16.894], [-9.178, -14.419, -17.118], [-4.203, -5.766, -16.634], [-9.626, -13.104, -13.736], [-8.834, -9.505, -15.564], [-3.15, -2.781, -14.839], [-7.867, -2.359, -14.823], [-6.572, -11.484, -16.028], [-5.488, -1.762, -14.773], [-2.91, -9.151, -15.203], [-3.64, -12.28, -14.723], [-3.618, -6.796, -14.442], [-5.917, -8.125, -14.575], [-3.017, -0.309, -14.426], [-7.94, -11.384, -13.944], [-0.672, -0.507, -13.886], [-2.558, -4.761, -13.448], [-4.85, -10.293, -14.049], [-8.53, -3.98, -13.102], [-8.152, -7.979, -13.597], [-4.842, -3.627, -13.198], [-8.199, -13.465, -11.502], [-4.044, -6.868, -11.623], [-8.214, -6.381, -11.452], [0.102, -0.086, -11.396], [-4.132, -9.422, -11.67], [-8.261, -9.152, -11.467], [-8.364, -2.7, -11.155], [-4.246, -2.491, -11.218], [-10.381, -12.721, -10.197], [-10.425, -10.155, -10.411], [-6.159, -12.697, -10.249], [-6.044, -5.968, -10.238], [-2.066, -6.004, -10.224], [-6.152, -10.107, -10.36], [-2.215, -3.501, -10.094], [-6.228, -3.467, -9.962], [-10.432, -13.485, -7.788], [-10.41, -9.39, -7.918], [-6.255, -13.52, -7.834], [-6.222, -6.845, -7.838], [-6.247, -9.379, -7.887], [-2.114, -2.532, -7.763], [-10.404, -6.858, -7.808], [-6.28, -2.504, -7.665], [-4.153, -10.143, -6.642], [-4.188, -12.699, -6.602], [-8.336, -10.146, -6.638], [-8.325, -12.702, -6.61], [-8.386, -3.427, -6.587], [-8.312, -5.975, -6.649], [-4.176, -3.424, -6.58], [-4.146, -5.971, -6.632], [-8.341, -6.774, -4.214], [-8.341, -9.329, -4.214], [-4.17, -6.774, -4.214], [-4.17, -9.329, -4.214], [-8.341, -13.552, -4.214], [-4.17, -2.551, -4.214], [-4.17, -13.552, -4.214], [-8.341, -2.551, -4.214], [-10.426, -10.163, -3.01], [-10.426, -12.718, -3.01], [-6.256, -10.163, -3.01], [-6.256, -12.718, -3.01], [-6.256, -3.386, -3.01], [-6.256, -5.94, -3.01], [-2.085, -3.386, -3.01], [-2.085, -5.94, -3.01], [-6.256, -6.774, -0.602], [-6.256, -9.329, -0.602], [-2.085, -6.774, -0.602], [-10.426, -9.329, -0.602], [-6.256, -13.552, -0.602], [-2.085, -2.551, -0.602], [-10.426, -13.552, -0.602], [-6.256, -2.551, -0.602], [-8.341, -10.163, 0.602], [-8.341, -12.718, 0.602], [-4.17, -10.163, 0.602], [-4.17, -12.718, 0.602], [-4.17, -3.386, 0.602], [-4.17, -5.94, 0.602], [-8.341, -3.386, 0.602], [-8.341, -5.94, 0.602], [-4.17, -6.774, 3.01], [-4.17, -9.329, 3.01], [-8.341, -6.774, 3.01], [-8.341, -9.329, 3.01], [-4.17, -13.552, 3.01], [-8.341, -2.551, 3.01], [-8.341, -13.552, 3.01], [-4.17, -2.551, 3.01], [-6.256, -10.163, 4.214], [-6.256, -12.718, 4.214], [-10.426, -10.163, 4.214], [-10.426, -12.718, 4.214], [-2.085, -3.386, 4.214], [-2.085, -5.94, 4.214], [-6.256, -3.386, 4.214], [-6.256, -5.94, 4.214], [-2.089, -6.769, 6.622], [-10.41, -9.318, 6.616], [-6.224, -6.794, 6.616], [-6.284, -9.34, 6.634], [-10.416, -13.542, 6.622], [-6.225, -2.54, 6.594], [-6.234, -13.51, 6.635], [-2.081, -2.518, 6.582], [-8.331, -3.433, 7.694], [-4.165, -10.1, 7.812], [-4.14, -12.656, 7.806], [-8.339, -12.677, 7.805], [-4.162, -5.966, 7.858], [-4.143, -3.424, 7.759], [-8.363, -10.123, 7.899], [-8.318, -5.975, 7.798], [-8.356, -2.52, 10.034], [-4.165, -9.24, 10.213], [-0.044, 0.019, 10.196], [-4.015, -0.053, 10.161], [-3.993, -6.647, 10.344], [-4.108, -2.587, 10.148], [-8.412, -9.322, 10.352], [-8.416, -6.701, 10.242], [-6.237, -10.324, 11.234], [-6.281, -3.131, 11.337], [-2.02, -3.355, 11.362], [-6.231, -12.804, 11.461], [-10.504, -10.224, 11.517], [-10.335, -12.985, 11.484], [-6.259, -5.704, 11.358], [-1.977, -5.852, 11.579], [-6.35, -1.115, 13.113], [-1.392, -1.741, 13.583], [-5.595, -10.219, 13.921], [-4.078, -6.648, 14.041], [-3.164, -10.205, 13.975], [-12.237, -13.691, 14.49], [-6.492, -6.555, 13.526], [-5.686, -12.249, 15.323], [-4.447, -8.682, 15.437], [-3.139, -0.585, 14.979], [-10.492, -11.994, 15.341], [-9.598, -3.742, 15.044], [-5.515, -0.906, 15.401], [-3.668, -4.365, 14.842], [-3.846, -6.188, 16.597], [-9.076, -3.162, 17.375], [-5.9, -8.779, 17.344], [-9.738, -6.867, 17.474], [-6.82, -2.884, 16.347], [-5.936, -11.399, 17.588], [-11.122, -11.07, 17.535], [-7.537, -5.086, 15.261], [-2.628, -1.539, 17.224], [-3.388, -8.658, 17.983], [-6.598, -3.137, 18.929], [-6.967, -13.223, 18.941], [-7.298, -7.421, 19.238], [-4.443, -3.475, 17.122], [-12.554, -12.703, 18.749], [-5.042, -1.169, 17.922], [-8.968, -11.649, 18.764], [-4.356, -5.82, 20.029], [-2.522, -4.877, 18.381], [-5.891, -5.469, 18.15], [-1.098, -1.151, 20.122], [-8.265, -9.67, 20.097], [-5.016, -8.278, 19.795], [-0.455, -3.538, 19.853], [-6.374, 0.701, 20.199], [-10.015, -8.047, 19.622], [-2.967, -10.962, 21.618], [-7.268, -6.321, 21.61], [-3.124, -1.678, 21.579], [-1.805, -7.262, 22.064], [-6.206, -2.826, 21.516], [-6.246, -11.988, 21.357], [-9.276, -9.692, 22.372], [-5.151, -5.087, 22.275], [-1.051, -0.574, 22.522], [-9.264, -4.916, 22.169], [-5.261, -0.469, 22.228], [-5.155, -9.708, 21.878], [-4.209, -7.446, 22.644], [-8.155, -2.821, 23.08], [-8.185, -11.888, 22.863], [-3.026, -3.813, 22.858], [-7.342, 0.668, 23.138], [-7.162, -8.456, 22.952], [-7.479, -6.348, 25.89], [-4.9, -1.177, 24.62], [-5.186, -10.66, 24.225], [-12.322, -8.551, 24.835], [-5.997, -4.857, 24.657], [-2.405, -0.501, 24.625], [-4.456, -8.169, 27.14], [-6.885, -2.648, 25.413], [-7.227, -11.618, 25.247], [-6.815, -8.791, 25.487], [-3.209, -2.988, 25.211], [-11.437, -11.931, 25.44], [-2.512, -4.975, 26.553], [0.532, -0.545, 26.452], [-9.132, -8.739, 26.463], [-6.528, -10.471, 27.42], [-0.104, -3.832, 26.949], [-4.964, 0.722, 26.274]]}}], "notes_on_the_results": {"notes": ["at electron barriers under 0.18 eV the Fermi level is inside r²SCAN's own conduction band, whose electrons may hold the barrier up", "the search could add or remove atoms at the chemical potentials given, as if from a reservoir, and the interface energy includes what that gained; had the two crystals been their only source, with pure elements left over, the same cells would give 2.68 J/m², or less if those elements reacted in turn", "the calculated gap is 0.2 to 0.4 eV narrower than the measured one"]}, "run_times": ["structure search with the learned potential PET-MAD (212 atoms): 987 s on 16 vCPUs (AMD EPYC).", "r²SCAN relaxation in our DFT code (212 atoms): 469 s on 60 vCPUs (AMD EPYC).", "r²SCAN single point in our DFT code (212 atoms): 811 s on 60 vCPUs (AMD EPYC)."]}